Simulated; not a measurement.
{"series": "Core levels after adsorption of the fluoromethanes on amorphous HfO₂ with 6.7 OH per nm²", "what_changes": "the number of F", "about": "These values are gathered from the members' own records, and the series may have further members that aren't given here. A pair of members is compared in the methods that have both. The methods disagree on it if two put it in opposite orders, each by more than any stated margin, and it's otherwise too close to tell if one is within that margin. Signs are counted likewise. A percentage is null where the mean size is within the margin. Agreement between methods doesn't show that they're right.", "quantities": [{"quantity": "F 1s binding energy from the clean face's vacuum level, in eV", "methods_and_checks": ["Plane-wave PAW DFT in VASP 6.6.1, as the difference of total energies with and without a core hole, corrected on a surface for the hole's periodic images. Each functional takes the same structure, which r²SCAN+rVV10 in our DFT code relaxed, mostly from a learned potential's proposal. Each element's binding energies are tied to one measured line, so the functionals' agreement on their size shows little, and it's their changes between members that test them. The runs have a frozen core, and on our test molecules r²SCAN's 2p shifts of Al, Si, P and S were on average 6 to 7% larger than all-electron PySCF's, by up to 0.6 eV, and some metals' were off by as large a share or more. A small shift whose initial- and final-state parts nearly cancel can be off by a larger one. A member with unlike atoms of an element gives the sort that its note names. Unless the quantity names an element, that atom can be of another element from one member to the next, as the one that binds comes first. Outside metals each face has its own zero, its vacuum level, so a change of binding energy between faces includes that of their potentials, and spectra wouldn't show it as it stands. Members can differ in their site and coverage, and their own records have the known errors."], "members": [{"member": "CH3F", "note": "1s of F in CH3F, bonded to C, and to Hf of the surface; its sort is unchecked against measurements", "r²SCAN": 692.27, "HSE06": 692.25, "PBEsol": 692.21}, {"member": "CH2F2", "note": "1s of F in CH2F2, bonded to C, and to Hf of the surface; its sort is unchecked against measurements", "r²SCAN": 692.7, "HSE06": 692.68, "PBEsol": 692.59}, {"member": "CHF3", "note": "1s of F in CHF3, bonded to C, and to Hf of the surface; its sort is unchecked against measurements", "r²SCAN": 693.14, "HSE06": 693.15, "PBEsol": 693.0}], "agreement": {"margin": 0.1, "all methods": {"on_each_member's_sign": {"agree": 3, "disagree": 0}, "on_each_pair's_order": {"agree": 3, "disagree": 0}}, "HSE06 against r²SCAN": {"on_each_member's_sign": {"agree": 3, "disagree": 0}, "on_each_pair's_order": {"agree": 3, "disagree": 0}, "mean_difference": -0.01, "mean_absolute_difference_as_percent_of_the_mean_size": 0.0, "mean_absolute_difference_in_changes_between_members_as_percent_of_their_mean_size": 3.4}, "PBEsol against r²SCAN": {"on_each_member's_sign": {"agree": 3, "disagree": 0}, "on_each_pair's_order": {"agree": 3, "disagree": 0}, "mean_difference": -0.103, "mean_absolute_difference_as_percent_of_the_mean_size": 0.0, "mean_absolute_difference_in_changes_between_members_as_percent_of_their_mean_size": 9.2}}}, {"quantity": "shift of the named atom's line from the free molecule's, in eV", "methods_and_checks": ["Plane-wave PAW DFT in VASP 6.6.1, as the difference of total energies with and without a core hole, corrected on a surface for the hole's periodic images. Each functional takes the same structure, which r²SCAN+rVV10 in our DFT code relaxed, mostly from a learned potential's proposal. Each element's binding energies are tied to one measured line, so the functionals' agreement on their size shows little, and it's their changes between members that test them. The runs have a frozen core, and on our test molecules r²SCAN's 2p shifts of Al, Si, P and S were on average 6 to 7% larger than all-electron PySCF's, by up to 0.6 eV, and some metals' were off by as large a share or more. A small shift whose initial- and final-state parts nearly cancel can be off by a larger one. A member with unlike atoms of an element gives the sort that its note names. Unless the quantity names an element, that atom can be of another element from one member to the next, as the one that binds comes first. Outside metals each face has its own zero, its vacuum level, so a change of binding energy between faces includes that of their potentials, and spectra wouldn't show it as it stands. Members can differ in their site and coverage, and their own records have the known errors."], "members": [{"member": "CH3F", "note": "1s of F in CH3F, bonded to C, and to Hf of the surface; counted from free CH3F's F bonded to C; its sort is unchecked against measurements", "r²SCAN": -0.58, "HSE06": -0.57, "PBEsol": -0.75}, {"member": "CH2F2", "note": "1s of F in CH2F2, bonded to C, and to Hf of the surface; counted from free CH2F2's F bonded to C; its sort is unchecked against measurements", "r²SCAN": -1.02, "HSE06": -1.02, "PBEsol": -1.17}, {"member": "CHF3", "note": "1s of F in CHF3, bonded to C, and to Hf of the surface; counted from free CHF3's F bonded to C; its sort is unchecked against measurements", "r²SCAN": -1.42, "HSE06": -1.42, "PBEsol": -1.56}], "agreement": {"margin": 0.1, "all methods": {"on_each_member's_sign": {"agree": 3, "disagree": 0}, "on_each_pair's_order": {"agree": 3, "disagree": 0}}, "HSE06 against r²SCAN": {"on_each_member's_sign": {"agree": 3, "disagree": 0}, "on_each_pair's_order": {"agree": 3, "disagree": 0}, "mean_difference": 0.00333, "mean_absolute_difference_as_percent_of_the_mean_size": 0.3, "mean_absolute_difference_in_changes_between_members_as_percent_of_their_mean_size": 1.2}, "PBEsol against r²SCAN": {"on_each_member's_sign": {"agree": 3, "disagree": 0}, "on_each_pair's_order": {"agree": 3, "disagree": 0}, "mean_difference": -0.153, "mean_absolute_difference_as_percent_of_the_mean_size": 15.2, "mean_absolute_difference_in_changes_between_members_as_percent_of_their_mean_size": 3.6}}}, {"quantity": "C 1s binding energy from the clean face's vacuum level, in eV", "methods_and_checks": ["Plane-wave PAW DFT in VASP 6.6.1, as the difference of total energies with and without a core hole, corrected on a surface for the hole's periodic images. Each functional takes the same structure, which r²SCAN+rVV10 in our DFT code relaxed, mostly from a learned potential's proposal. Each element's binding energies are tied to one measured line, so the functionals' agreement on their size shows little, and it's their changes between members that test them. The runs have a frozen core, and on our test molecules r²SCAN's 2p shifts of Al, Si, P and S were on average 6 to 7% larger than all-electron PySCF's, by up to 0.6 eV, and some metals' were off by as large a share or more. A small shift whose initial- and final-state parts nearly cancel can be off by a larger one. A member with unlike atoms of an element gives the sort that its note names. Unless the quantity names an element, that atom can be of another element from one member to the next, as the one that binds comes first. Outside metals each face has its own zero, its vacuum level, so a change of binding energy between faces includes that of their potentials, and spectra wouldn't show it as it stands. Members can differ in their site and coverage, and their own records have the known errors."], "members": [{"member": "CH3F", "note": "1s of C in CH3F, bonded to 3 H and F; its own record has a doubt; its sort is unchecked against measurements. Its energy was slow to settle, probably as electrons drifted into a level that the hole pulls down, so every functional's value may include some or all of that transfer.", "HSE06": 292.57, "PBEsol": 292.23}, {"member": "CH2F2", "note": "1s of C in CH2F2, bonded to 2 H and 2 F; its own record has a doubt; its sort is unchecked against measurements. Its energy was slow to settle, probably as electrons drifted into a level that the hole pulls down, so every functional's value may include some or all of that transfer.", "r²SCAN": 294.92, "HSE06": 295.07, "PBEsol": 294.63}, {"member": "CHF3", "note": "1s of C in CHF3, bonded to H and 3 F; its sort is unchecked against measurements", "r²SCAN": 297.33, "HSE06": 297.55, "PBEsol": 296.98}]}, {"quantity": "shift from the substrate's own line, of a surface atom that the species has changed, in eV", "methods_and_checks": ["Plane-wave PAW DFT in VASP 6.6.1, as the difference of total energies with and without a core hole, corrected on a surface for the hole's periodic images. Each functional takes the same structure, which r²SCAN+rVV10 in our DFT code relaxed, mostly from a learned potential's proposal. Each element's binding energies are tied to one measured line, so the functionals' agreement on their size shows little, and it's their changes between members that test them. The runs have a frozen core, and on our test molecules r²SCAN's 2p shifts of Al, Si, P and S were on average 6 to 7% larger than all-electron PySCF's, by up to 0.6 eV, and some metals' were off by as large a share or more. A small shift whose initial- and final-state parts nearly cancel can be off by a larger one. A member with unlike atoms of an element gives the sort that its note names. Unless the quantity names an element, that atom can be of another element from one member to the next, as the one that binds comes first. Outside metals each face has its own zero, its vacuum level, so a change of binding energy between faces includes that of their potentials, and spectra wouldn't show it as it stands. Members can differ in their site and coverage, and their own records have the known errors."], "members": [{"member": "CH3F", "note": "4f7/2 of surface Hf bonded to 6 O, and to F of the species; its sort is unchecked against measurements", "r²SCAN": 0.32, "HSE06": 0.35, "PBEsol": 0.31}, {"member": "CH2F2", "note": "4f7/2 of surface Hf bonded to 6 O, and to F of the species; its sort is unchecked against measurements", "r²SCAN": 0.34, "HSE06": 0.37, "PBEsol": 0.32}, {"member": "CHF3", "note": "4f7/2 of surface Hf bonded to 6 O, and to F of the species; its sort is unchecked against measurements", "r²SCAN": 0.3, "HSE06": 0.33, "PBEsol": 0.29}], "agreement": {"margin": 0.1, "all methods": {"on_each_member's_sign": {"agree": 3, "disagree": 0}, "on_each_pair's_order": {"agree": 0, "disagree": 0, "too_close_to_tell": 3}}, "HSE06 against r²SCAN": {"on_each_member's_sign": {"agree": 3, "disagree": 0}, "on_each_pair's_order": {"agree": 0, "disagree": 0, "too_close_to_tell": 3}, "mean_difference": 0.03, "mean_absolute_difference_as_percent_of_the_mean_size": 9.4, "mean_absolute_difference_in_changes_between_members_as_percent_of_their_mean_size": null}, "PBEsol against r²SCAN": {"on_each_member's_sign": {"agree": 3, "disagree": 0}, "on_each_pair's_order": {"agree": 0, "disagree": 0, "too_close_to_tell": 3}, "mean_difference": -0.0133, "mean_absolute_difference_as_percent_of_the_mean_size": 4.2, "mean_absolute_difference_in_changes_between_members_as_percent_of_their_mean_size": null}}}]}